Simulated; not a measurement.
{"formula": "MgVO3", "space_group": "Cmcm", "property": "band gap", "method": {"name": "HSE06, without phonons or spin–orbit coupling", "program": "dft", "known_error": "In our tests on seven magnetic oxides of Ti or V, HSE06's gap was 0.9 to 2.2 eV wider than the measured one."}, "notes": ["Whether the gap is direct is judged in the zone of the magnetic cell, which is twice as large as the crystal's primitive cell and folds its bands.", "Excitations within a partly filled d shell can absorb light far below this gap.", "The remaining notes are on the crystal's structure and ground state.", "r²SCAN+U can choose the wrong magnetic order, or give one to a crystal that really has none.", "A U can give moments to a compound with one d electron that really has none, as it does the metal SrVO₃, and VO₂, whose ions really pair."], "caution": "The crystal's structure or ground state is in some doubt; see the notes after the results.", "structure": {"cell": {"a": 5.258, "b": 10.104, "c": 5.229}, "sites": [["Mg", "4c", 0, 0.0743, 0.25], ["V", "4c", 0, 0.4294, 0.25], ["O", "4c", 0, 0.2663, 0.25], ["O", "8e", 0.2623, 0, 0]], "relaxed_in": "r²SCAN+U (U = 1 eV on V)", "starting_structure": "a measured one from the Crystallography Open Database"}, "values": {"band_gap_eV": 4.2, "gap_type": "indirect", "least_direct_gap_eV": 4.25, "sizes_of_the_largest_moments_within_atomic_spheres_μB": {"V": 0.72}}, "ground_state": {"method": "r²SCAN+U", "program": "dft", "energy_above_hull_meV_per_atom": 0, "band_gap_eV": 2.53, "magnetic_order": "antiferromagnetic", "kind_of_order_is_decided_in_this_method": false}, "notes_on_the_results": {"notes": ["The remaining notes are on the crystal's structure and ground state.", "The crystal's relaxation began in space group Cmc2_1 with 10 atoms in the primitive cell, and ended within 0.03 Å of the higher symmetry of space group Cmcm.", "The magnetic order is undecided, since the lowest states are too close to rank with confidence.", "The gap depends on the order: in r²SCAN+U and on the same k-points, another state, with a net moment of 1.0 μB per formula unit, has a gap that is 0.14 eV narrower."]}, "run_times": {"this_property": ["HSE06 single point with band energies (20 atoms, 24 k-points, bands at 3 k-points, spin-polarised): 3.0 min on 16 vCPUs (Intel Xeon)."]}}